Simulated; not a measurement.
{"formula": "Sc4RuBi", "space_group": "C2/c", "property": "Mössbauer parameters", "of": {"nucleus": "99Ru"}, "method": {"name": "r²SCAN", "program": "dft", "known_error": "In our tests its isomer shifts missed 11 measured ones by 0.06 mm/s on average, of a range of 1.9."}, "notes": ["The parameters are for atoms at rest. Velocities are for the γ ray of 89.4 keV. The coupling is eQVzz, for the excited level's tabulated quadrupole moment Q of +231 mb (Stone, IAEA, INDC(NDS)-0833, 2021).", "The hyperfine field rests on the calculated magnetic order, leaves out its orbital and dipolar parts, which can be as large, and isn't given as a value. In our tests on two oxides, with parallel spins, it was 0.9 and 2.9 times the measured one.", "The isomer shift is against Ru metal, from the density at the nucleus by a straight line that is fitted to the measured shifts of 11 sites. Four of those are complex ions, which we calculated in salts of our own choice. We haven't compared this nucleus's calculated couplings with measured ones.", "Spin–orbit coupling is left out, which can move the gradients at and beside Bi. In our tests it moved some heavy elements' by next to nothing, and Bi's in Bi₂Se₃ by over half.", "The gradients are those of the magnetic state, whose order, uneven filling of the orbitals or slight distortion can give a site a gradient or an asymmetry that the structure's symmetry forbids."], "caution": "The crystal's structure or ground state is in some doubt; see the notes after the results.", "values": {"sites": {"Ru": {"isomer_shift_mm_per_s": 0.27, "quadrupole_coupling_mm_per_s": -0.87, "Vzz_1e21_V_per_m2": -11.2, "asymmetry": 0.17, "Vzz_axis": "towards a neighbouring Ru", "contact_hyperfine_field_T": null}}}, "structure": {"cell": {"a": 8.51, "b": 12.591, "c": 5.822, "beta": 114.49}, "sites": [["Sc", "8f", 0.1081, 0.167, 0.0693], ["Sc", "8f", 0.2283, 0.4285, 0.3476], ["Ru", "4e", 0, 0.0002, 0.25], ["Bi", "4e", 0, 0.6283, 0.25]], "relaxed_in": "r²SCAN", "starting_structure": "a calculated one from the Alexandria database"}, "ground_state": {"method": "r²SCAN", "program": "dft", "energy_above_hull_meV_per_atom": 58, "magnetic_order": "ferromagnetic", "kind_of_order_is_decided_in_this_method": false}, "notes_on_the_results": {"notes": ["At Ru the calculation gives a contact hyperfine field of −1.7 T, counted as positive along the crystal's net spin moment.", "By Löwdin's projections, Ru's d orbitals hold 7.52 electrons, and dxy + dx²−y² − (dxz + dyz)/2 − dz² is +0.04, with z along the axis of Vzz. These counts move charge from anions to cations, so they compare only between sites with like neighbours, and to about 0.03 electron. A positive imbalance makes Vzz more positive, but uneven p orbitals, which aren't counted, often outweigh it.", "The remaining notes are on the crystal's structure and ground state.", "The magnetic order is undecided, since the lowest states are too close to rank with confidence. DFT often gives a metal weak moments that the real one lacks, so this one's may not be real."]}, "run_times": {"this_property": ["r²SCAN single point with electric field gradients, 2 runs (12 atoms, spin-polarised): 59 s (320 k-points) and 2.1 min (768 k-points) on 16 vCPUs (AMD EPYC).", "r²SCAN single point (12 atoms, 320 k-points, spin-polarised): 71 s on 16 vCPUs (AMD EPYC).", "Together these used 68 vCPU-minutes."]}}